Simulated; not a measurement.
{"formula": "BaAgAu2Ga", "space_group": "I-4m2", "property": "electric field gradients and quadrupole couplings", "method": {"name": "r²SCAN", "program": "dft", "known_error": "These runs use's own PAW data, which differ from the ground state's."}, "notes": ["The gradients are for atoms at rest. Vzz is the tensor's principal value of largest size. A coupling is the size of eQVzz/h, for the isotope's tabulated quadrupole moment Q (Stone, IAEA, INDC(NDS)-0833, 2021).", "Spin–orbit coupling is left out, which can move the gradients at and beside Au. In our tests it moved some heavy elements' by next to nothing, and Bi's in Bi₂Se₃ by over half."], "caution": "Some of these results are doubtful; see the notes after them.", "values": {"sites": {"Ba": {"Vzz_1e21_V_per_m2": 4.56, "asymmetry": 0.0, "isotope": "137Ba", "quadrupole_coupling_size_MHz": 26.0, "highest_NQR_line_MHz": 13.0}, "Ag": {"Vzz_1e21_V_per_m2": 2.97, "asymmetry": 0.0}, "Au": {"Vzz_1e21_V_per_m2": -15.9, "asymmetry": 0.5, "Vzz_axis": "along c (towards a neighbouring Au)", "isotope": "197Au", "quadrupole_coupling_size_MHz": 210, "highest_NQR_line_MHz": 109}, "Ga": {"Vzz_1e21_V_per_m2": -3.85, "asymmetry": 0.0, "isotope": "69Ga", "quadrupole_coupling_size_MHz": 15.9, "highest_NQR_line_MHz": 7.97}}}, "structure": {"cell": {"a": 4.506, "c": 11.75}, "sites": [["Ba", "2a", 0, 0, 0], ["Ag", "2c", 0, 0.5, 0.25], ["Au", "4e", 0, 0, 0.3809], ["Ga", "2d", 0, 0.5, 0.75]], "relaxed_in": "r²SCAN", "starting_structure": "a calculated one from the Alexandria database"}, "ground_state": {"method": "r²SCAN", "program": "dft", "energy_above_hull_meV_per_atom": 68, "magnetic_order": "none"}, "notes_on_the_results": {"notes": ["By Löwdin's projections in the DFT code, Au's d orbitals hold 9.68 electrons, and dxy + dx²−y² − (dxz + dyz)/2 − dz² is −0.01, with z along the axis of Vzz. These counts move charge from anions to cations, so they compare only between sites with like neighbours, and to about 0.03 electron. A positive imbalance makes Vzz more positive, but uneven p orbitals, which aren't counted, often outweigh it.", "The gradient at Au is less sure than the known error says. Those of linear gold(I) were 11 to 38% too small, and those of square-planar gold(III) up to 1.9 mm/s off, most of all where the measured one is near zero.", "At Ba, Ag and Ga, a coarser mesh of k-points may change the gradient by up to a quarter, or by 0.04 × 10²¹ V/m² where it is small."]}, "run_times": {"this_property": ["r²SCAN single point with electric field gradients (5 atoms, 3,888 k-points): 1.8 min on 4 vCPUs (Intel Xeon).", "r²SCAN single point with electric field gradients on a coarser k-mesh as a check (5 atoms, 1,600 k-points): 20 s on 4 vCPUs (Intel Xeon).", "r²SCAN single point (5 atoms, 864 k-points): 27 s on 4 vCPUs (AMD EPYC).", "Together these used 10 vCPU-minutes."]}}